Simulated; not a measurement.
{"formula": "CaLa2S2F4", "space_group": "I4/mmm", "property": "relaxed structure and formation energy", "method": {"name": "r²SCAN", "program": "dft", "known_error": "On oxides and halides in our tests, it missed measured formation enthalpies by 0.07 eV per atom and volumes by 1% on average. Its competing phases and elements may have used any of our builds. Put on one zero, their energies agreed within 0.13 meV per atom in nine of ten, but about one magnetic run in fifty ended in another state."}, "notes": ["A learned potential took the relaxation's first steps, and DFT finished it. No distortion of lower symmetry was looked for, except any that an order of spins or orbitals brings, so the crystal may be unstable against one.", "The hull is built from a list of measured and predicted phases of these elements, in the same method. Most of those were relaxed by a learned potential and then loosely by DFT, which in a few left the potential's cell as it was.", "Our list of phases has no other structure of this formula, so none was compared.", "The gap in r²SCAN is typically 20 to 30% too narrow, by our tests."], "values": {"formation_energy_eV_per_atom": -3.716, "energy_above_hull_meV_per_atom": 5, "cohesive_energy_eV_per_atom": 5.87, "band_gap_eV": 2.15, "gap_is_direct": true, "least_direct_gap_eV": 2.15, "density_g_per_cm3": 4.9, "volume_Å3_per_atom": 17.25, "magnetic_order": "none", "dimensions_of_bonding": 3, "is_polar": false, "nearest_neighbours_Å": {"Ca–F": 2.39, "La–F": 2.58, "La–S": 2.95}, "neighbours": {"Ca": "8 F at 2.39 Å [CaF₈ cube]", "La": "4 F at 2.58 Å and 5 S (4 at 2.95 and 1 at 2.97 Å)", "S": "5 La (4 at 2.95 and 1 at 2.97 Å)", "F": "2 Ca at 2.39 Å and 2 La at 2.58 Å"}, "shortest_distances_of_other_pairs_Å": {"Ca–Ca": 3.99, "La–La": 3.99}, "lowest_mixture_of_other_formulas": [{"formula": "LaSF", "space_group": "P4/nmm", "share_of_atoms": 0.667, "formation_energy_eV_per_atom": -3.459, "structure_is_from": "the Materials Project"}, {"formula": "CaF2", "space_group": "Fm-3m", "share_of_atoms": 0.333, "formation_energy_eV_per_atom": -4.245, "structure_is_from": "the Materials Project"}], "energy_above_that_mixture_meV_per_atom": 5}, "structure": {"cell": {"a": 3.995, "c": 19.458}, "sites": [["Ca", "2a", 0, 0, 0], ["La", "4e", 0, 0, 0.3482], ["S", "4e", 0, 0, 0.1956], ["F", "8g", 0, 0.5, 0.0675]], "relaxed_in": "r²SCAN", "before_relaxation": {"source": "a calculated one, made by putting other elements into a structure from the Materials Project or the Crystallography Open Database and relaxing it with the learned potential PET-OMat", "space_group": "I4/mmm", "cell": {"a": 3.998, "c": 19.645}, "sites": [["Ca", "2a", 0, 0, 0], ["La", "4e", 0, 0, 0.3473], ["S", "4e", 0, 0, 0.1965], ["F", "8g", 0, 0.5, 0.0684]]}}, "notes_on_the_results": {"notes": ["Through its 8 F, Ca shares edges with 4 Ca and 8 La. Through its 5 S and 4 F, La shares faces with 4 La, edges with 4 Ca and 4 La, and corners with 4 La.", "The formation energy is relative to fcc Ca, double hcp La, orthorhombic S₈ and F₂ molecules.", "No moments survive from a start with parallel spins.", "The band gap is direct, at the zone-boundary point k = (0, 0, 1). Here k is in the reciprocal axes of the conventional cell."]}, "run_times": {"relaxation_and_ground_state": ["The learned potential PET-MAD, first guess at the structure, which DFT may not use (9 atoms): 12 s on 4 vCPUs (Intel Xeon).", "r²SCAN single point, 2 runs (9 atoms): 9 s (64 k-points, spin-polarised) and 10 s (256 k-points) on 4 vCPUs (AMD EPYC).", "r²SCAN relaxation (9 atoms, 64 k-points, 6 steps): 12 s on 4 vCPUs (AMD EPYC).", "r²SCAN single point with band energies, 4 runs (9 atoms, 64 k-points): from 6 s (bands at 4 k-points) to 12 s (bands at 60 k-points) on 4 vCPUs (AMD EPYC), summing to 33 s.", "Together these used 5.1 vCPU-minutes."]}}